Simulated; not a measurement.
{"formula": "YCoIn4Ga", "space_group": "P4/mmm", "property": "relaxed structure and formation energy", "method": {"name": "r²SCAN", "program": "dft", "known_error": "On alloys and other crystals with few anions or none in our tests, it missed measured formation enthalpies by 0.05 eV per atom and volumes by 1.5% on average. Its competing phases and elements may have used any of our builds. Put on one zero, their energies agreed within 0.13 meV per atom in nine of ten, but about one magnetic run in fifty ended in another state."}, "notes": ["A learned potential took the relaxation's first steps, and DFT finished it. No distortion of lower symmetry was looked for, except any that an order of spins or orbitals brings, so the crystal may be unstable against one.", "The hull is built from a list of measured and predicted phases of these elements, in the same method. Most of those were relaxed by a learned potential and then loosely by DFT, which in a few left the potential's cell as it was.", "In our tests the cohesive energies of 22 transition metals missed by 0.4 eV per atom on average, and a compound carries its elements' errors in proportion.", "The states at the Fermi level are averaged over about 0.1 eV.", "Our list of phases has no other structure of this formula, so none was compared.", "r²SCAN puts the magnetic metals Cr, Fe and Co too low in energy beside many of their compounds, so one that has been made can seem unstable, most of all where that element is among its competing phases. In our tests, the formation energies of CoSb, Co₂P, Zr₂Co, HfCo₂, FeGe, FeSi and Cr₃Si lay about 0.1 to 0.2 eV per atom above measured ones, but those of Pt's alloys with Cr or Fe (CrPt₃, FePt, FePt₃ and Fe₃Pt) lay about as far below."], "structure": {"cell": {"a": 4.463, "c": 7.398}, "sites": [["Y", "1a", 0, 0, 0], ["Co", "1b", 0, 0, 0.5], ["In", "4i", 0, 0.5, 0.3046], ["Ga", "1c", 0.5, 0.5, 0]], "relaxed_in": "r²SCAN", "before_relaxation": {"source": "a calculated one from the Open Quantum Materials Database", "space_group": "P4/mmm", "cell": {"a": 4.503, "c": 7.456}, "sites": [["Y", "1a", 0, 0, 0], ["Co", "1b", 0, 0, 0.5], ["In", "4i", 0, 0.5, 0.3032], ["Ga", "1c", 0.5, 0.5, 0]]}}, "values": {"formation_energy_eV_per_atom": -0.3, "energy_above_hull_meV_per_atom": 55, "cohesive_energy_eV_per_atom": 3.34, "band_gap_eV": 0.0, "states_at_fermi_level_per_eV_per_atom": 0.35, "unenhanced_sommerfeld_coefficient_mJ_per_K2_per_mol_of_atoms": 0.83, "density_g_per_cm3": 7.63, "volume_Å3_per_atom": 21.05, "magnetic_order": "none", "dimensions_of_bonding": 3, "is_polar": false, "nearest_neighbours_Å": {"Co–In": 2.66, "Y–Ga": 3.16}, "neighbours": {"Y": "4 Ga at 3.16 Å and 8 In at 3.17 Å [cuboctahedron]", "Co": "8 In at 2.66 Å [cube]", "In": "2 Co at 2.66 Å, 5 In (1 at 2.89 and 4 at 3.16 Å), 2 Y at 3.17 Å and 2 Ga at 3.17 Å", "Ga": "4 Y at 3.16 Å and 8 In at 3.17 Å [cuboctahedron]"}, "shortest_distances_of_other_pairs_Å": {"Y–Co": 3.7}, "lowest_mixture_of_other_formulas": [{"formula": "YIn3", "space_group": "Pm-3m", "share_of_atoms": 0.571, "formation_energy_eV_per_atom": -0.528, "structure_is_from": "the Materials Project"}, {"formula": "CoGa", "space_group": "Pm-3m", "share_of_atoms": 0.286, "formation_energy_eV_per_atom": -0.189, "structure_is_from": "the Materials Project"}, {"formula": "In", "share_of_atoms": 0.143}], "energy_above_that_mixture_meV_per_atom": 55}, "notes_on_the_results": {"notes": ["The formation energy is relative to hcp Y (ferromagnetic in r²SCAN, unlike the real metal; the moments lower that metal by about 40 meV per Y atom), ferromagnetic fcc Co (lower in r²SCAN than its usual form), tetragonal In and α-Ga.", "No lower state came from starting with parallel or opposed spins."]}, "run_times": {"relaxation_and_ground_state": ["The learned potential PET-OMat, first guess at the structure, which DFT may not use (7 atoms): 11 s on 4 vCPUs (AMD EPYC).", "r²SCAN single point, 10 runs: from 7 s (7 atoms, 216 k-points, light settings) to 43 s (14 atoms, 128 k-points, spin-polarised, light settings) on 4 vCPUs (AMD EPYC), summing to 3.2 min.", "r²SCAN relaxation (7 atoms, 256 k-points, 6 steps): 17 s on 4 vCPUs (AMD EPYC).", "r²SCAN single point with band energies (7 atoms, 294 k-points, bands at 160 k-points): 16 s on 4 vCPUs (AMD EPYC).", "Together these used 16 vCPU-minutes."]}}